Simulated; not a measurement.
{"fragment": "CH3", "formula": "CH3", "covered_by": "N(CH3)2*, 5 in the cell, or 4.5 a nm²", "face": "Mo(110)", "about": "Part of a network of reactions for the thermal atomic layer deposition of Mo on itself. The slab was cut from the crystal at rev-vdW-DF2's lattice (a = 3.149 Å), and is 6.7 Å thick, with its lowest 50% of atoms held. In rev-vdW-DF2's tests of this slab with Cl, CO and an adatom, a finer k-mesh than the energies' moved an energy of adsorption by up to 0.03 eV (1.5%), a wider cell (where the site was the same) by 0.02 eV (0.8%), and more held layers by 0.02 eV (0.9%), where the percentages are of those energies' mean size. ", "method": "Plane-wave PAW DFT in our DFT code. rev-vdW-DF2 made the structures and vibrations, from starts that learned potentials proposed, and r²SCAN+rVV10, optB88-vdW and RPBE are single points on those structures. optB88-vdW is close kin to rev-vdW-DF2, so their agreement shows little. RPBE has no dispersion, so it binds large fragments too weakly, to the slab and to each other. A star marks what is adsorbed. Energies are electronic, with no zero-point energy unless they say so. PET-MAD ran with D3 dispersion. The slab is Mo64, with its lowest 32 atoms held, in a cell of 1.12 nm² by 22.5 Å, with a dipole correction. Its k-mesh is 2×2 shifted for structures and 3×3 for energies, which are extrapolated from a Gaussian smearing of 0.2 eV. Each energy had a search for lower electronic states. rev-vdW-DF2's also tested for a magnet, and the other methods have spin only where it found one. In a bond or a structure the slab's atoms are marked (s) and the layer's (l), and z is from the slab's highest atom under the layer alone. Atoms count as bonded within 1.22 times the sum of their covalent radii plus 0.1 Å, and hollows of different stacking aren't told apart. Wavenumbers are with the slab held still, so by the reduced mass the stretch of a bond to one of its atoms is too low, by up to about half where that atom is much the lighter. The layer is held still too, so the stretch of a heavy atom's bond to one of its light atoms can be several times too low. The layer's copies are spectators, and whatever the equation names is added to them. Every structure has that same count, which stay whole on the slab but are arranged anew, and its energy is taken against the layer alone, as its own search arranged it, which needn't be the lowest way. What is added can squeeze the spectators into the rest of a small cell, which can cost more than on a wide face at this coverage. Only a metal atom that is added, bare or in a complex, may bond to spectators, and not if one of its ligands is their like. Any other bond to one counts as another species, and so as another step. Whether such a layer would form, or last at a process's temperature, isn't tested here.", "the_layer_alone_in_rev-vdW-DF2": {"copies_by_their_bonds": {"N to 2 Mo": 3, "H to 1 Mo; N to 2 Mo": 2}}, "known_errors": ["Against 9 binding energies of H, O and small molecules on Ru, Rh and Ir, derived from measurements, the mean absolute error was 0.33 eV (29% of the mean size) in rev-vdW-DF2, 0.49 (43%) in r²SCAN+rVV10, 0.33 (29%) in optB88-vdW and 0.29 (25%) in RPBE. In rev-vdW-DF2, all of them were too strong. RPBE's error is mostly that of NH₃ and two alkanes, which it binds too weakly or not at all. In rev-vdW-DF2, 7 differences between them of over 0.2 eV (0.61 on average) were 25% off, and 100% had the right sign. So rev-vdW-DF2 missed our pass mark (0.2 eV and 25%, with differences under 50% off and 85% right in sign). Trends between faces are barely tested. No measured case had a halogen, a precursor or a large ligand, or was on Mo or a compound.", "That check is of clean faces. Among spectators only two values were checked, water's binding among O on Ru and CO's barrier to burning among O on Rh (with 0.44 of a layer, against the measured 0.5), and the mean absolute error was 0.18 eV (20% of the mean size) in rev-vdW-DF2, 0.33 (37%) in r²SCAN+rVV10, 0.18 (21%) in optB88-vdW and 0.27 (30%) in RPBE. These are too few for a pass.", "A lower arrangement may exist. A fragment that is no step's reactant has seldom had such a start.", "Of 161 random states and tops on covered faces, a search twice as long from another seed found one lower by over 0.1 eV for 29 (18%), by 1.12 eV at most, and only a higher one for 25. It found one for 1 of the 2 that had none.", "In 14 random cases with no spin in the narrower cells, VASP's r²SCAN+rVV10 gave the saddles' heights over their two ends within 0.008 eV of this program's on average (1.0% of their mean size), and 0.04 eV at worst."], "search": "The learned potential PET-MAD relaxed 72 starts, and then 32 changes to the lowest. Some were set aside, as a spectator broke up (18 starts). Another learned potential relaxed the lowest again. DFT relaxed 3 of the proposed structures.", "reaction": "CH3(g) → CH3*", "its_energy_eV": {"covered": {"rev-vdW-DF2": -2.16, "r²SCAN+rVV10": -2.12, "optB88-vdW": -2.11, "RPBE": -1.21, "range": "0.95 eV, 50% of their mean size (0.05 eV without RPBE)", "signs": "agree"}, "clean": {"rev-vdW-DF2": -2.68, "r²SCAN+rVV10": -2.65, "optB88-vdW": -2.58, "RPBE": -2.04}}, "rise_from_the_clean_face_eV": {"rev-vdW-DF2": 0.52, "r²SCAN+rVV10": 0.53, "optB88-vdW": 0.46, "RPBE": 0.83, "range": "0.37 eV, 63% of their mean size (0.07 eV without RPBE)", "signs": "agree"}, "in_rev-vdW-DF2": {"bonded": "C to 3 Mo", "bonded_on_the_clean_face": "C to 3 Mo", "bonds_to_the_slab_Å": {"C1–Mo(s)": [2.24, 2.45, 2.58]}, "own_bonds_Å": {"C1–H2": 1.1, "C1–H3": 1.12, "C1–H4": 1.12}, "bader_charge_e": -0.53, "bader_charges_e": {"C1": -0.51, "H2": 0.01, "H3": -0.0, "H4": -0.03}, "work_function_eV": {"the_layer_alone": 3.08, "with_it": 3.04}, "wavenumbers_cm-1": "200 241 396 416 446 519 1162 1277 1325 2693 2730 2969", "to_the_nearest_spectators_Å": ["H2–H(l) 1.97", "H4–H(l) 2.17", "H4–H(l) 2.32"], "structure_Å": "C1 0.00 0.00 1.47; H2 0.84 0.45 2.02; H3 -0.93 0.48 1.90; H4 -0.06 -1.07 1.80; Mo(s) 0.06 -1.65 -0.34; Mo(s) -0.97 0.91 -0.33; Mo(s) 1.82 0.88 -0.13; H(l) 2.19 -0.54 3.06; H(l) 1.58 -2.45 2.17; H(l) -1.55 -2.65 2.63"}, "run_times": ["a search for a fragment's layers with the learned potential PET-MAD (136 atoms): 2,316 s on 16 vCPUs (AMD EPYC).", "anneals by molecular dynamics, and relaxations with a learned potential, and not DFT (109 atoms): 113 s on one shared H100.", "relaxations with a learned potential, and not DFT, 2 runs (109 to 113 atoms): 1 to 2 s each on one shared H100.", "rev-vdW-DF2 relaxation of a slab in our DFT code, 8 runs (109 to 113 atoms): 74 to 304 s each on 16 vCPUs (AMD EPYC, Intel Xeon).", "rev-vdW-DF2 single point on a slab in our DFT code, with a search for lower electronic states, 4 runs (109 to 113 atoms): 26 to 389 s each on 16 vCPUs (AMD EPYC).", "a search for a fragment's poses with the learned potential PET-MAD (68 atoms): 51 s on 16 vCPUs (AMD EPYC).", "a search for a fragment's poses among spectators with the learned potential PET-MAD (113 atoms): 402 s on 16 vCPUs (AMD EPYC).", "r²SCAN+rVV10 single point on a slab in our DFT code, with a search for lower electronic states, 2 runs (109 to 113 atoms): 137 to 159 s each on 16 vCPUs (AMD EPYC).", "optB88-vdW single point on a slab in our DFT code, with a search for lower electronic states, 2 runs (109 to 113 atoms): 46 to 150 s each on 16 vCPUs (AMD EPYC, Intel Xeon).", "RPBE single point on a slab in our DFT code, with a search for lower electronic states, 2 runs (109 to 113 atoms): 58 to 96 s each on 16 vCPUs (AMD EPYC, Intel Xeon).", "rev-vdW-DF2 force constants of an adsorbate by finite differences in our DFT code (113 atoms): 727 s on 16 vCPUs (Intel Xeon)."]}